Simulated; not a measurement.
{"material": "Al0.67Sc0.33N with Si on 4.17% of the cation sites and C on 4.17% of the anion sites, stress-free", "wanted": "its permittivity, stiffness and piezoelectric constants", "series": ["Wurtzites with 2 Si on cation sites and 2 C on anion sites, in a cell of 48 formula units, stress-free: the host changes", "Al0.67Sc0.33N with n Si on cation sites and n C on anion sites, in a cell of 48 formula units, stress-free: the number n changes", "Al0.67Sc0.33N with 2 X on cation sites and 2 C on anion sites, in a cell of 48 formula units, stress-free: the element X changes"], "method": "Plane-wave PAW DFT in our DFT code, at 0 K, in a neutral periodic cell of 48 formula units, Al30Sc16Si2C2N46, with a smooth cutoff centred at 570 eV (510 in HSE06). Structures were searched with the learned potential PET-MAD, and relaxed on the forces of r²SCAN+rVV10. The cations are in one fixed quasi-random arrangement. Vacancies and guest anions are on the lowest sites that a search of the stress-free phase found. The cell's a and c are relaxed, and it keeps its hexagonal shape. Values in r²SCAN, PBEsol, LDA and HSE06 are each relaxed again in that functional, on its own lattice. Gaps are between the last filled and the first empty level on four k-points that include Γ, after a search for lower electronic states. Optical permittivities and Born charges are by perturbation theory, on k-points that our DFT code refines. The ions' harmonic response, the stiffness and the Berry phases are by finite differences on the k-point (¼, ¼, ¼), and in HSE06 on those four points.", "definitions": "Permittivities are relative and at fixed strain, stiffnesses are at fixed field, and piezoelectric constants are the proper ones. All are those of one domain, with no part from moving walls, hopping defects or a change of phase. Axis 3 is c, from a cation to the anion that it bonds along c, and the tensors are averaged about it. d33f = e33/C33 and e31f = e31 − e33·C13/C33 are a clamped film's, kt² = e33²/(e33² + ε₀·ε33·C33), and the sound speed is the longitudinal one at open circuit. The effective polar frequency is that at which one vibration with all the Born charges' strength would give the ions' part of the permittivity. The shifts are means along axis 3, for a field or a strain along it, and linearity is tested only there. Coordinations are Hoppe's effective ones.", "known_errors": ["Mean errors of r²SCAN+rVV10 against measurements at room temperature, with marks that were set beforehand: undoped wurtzites' stiffness, 5% on 15 values (mark 10%); undoped wurtzites' piezoelectric constants, 17% on 6 values (mark 20%); undoped wurtzites' static permittivity, 8% on 5 values (mark 15%); AlScN's stiffness, 5% on 14 values (mark 10%) and 8% on 6 changes with doping (mark 50%); AlScN's piezoelectric constants e, 10% on 11 values (mark 20%) and 22% on 2 changes with doping (mark 50%); AlScN's piezoelectric constants d, 13% on 7 values (mark 30%); d33 in wurtzite alloys other than AlScN, 57% on 4 values (mark 30%), which misses; their gain in d33, 37% on 6 changes with doping (mark 50%); AlN alloys' coupling, 36% on 7 values (mark 30%) and 65% on 2 changes with doping (mark 50%), which misses; AlN alloys' sound speed, 6% on 5 values (mark 7%) and 20% on 3 changes with doping (mark 50%); AlN alloys' static permittivity, 19% on 8 values (mark 20%); wurtzites' optical permittivity, 12% on 11 values (mark 10%) and 37% on 5 changes with doping (mark 50%), which misses.", "For AlN and its alloys alone, the sizes were off by these amounts: static permittivity −35 to +15% (9 values); constants e −13 to +24% (14 values); constants d −22 to +28% (9 values); coupling −4 to +94% (7 values); stiffness −16 to +14% (19 values); optical permittivity −6 to −3% (3 values).", "Most alloys' measured values are films' or resonators', and laboratories differ by up to about half, so that error may not all be the method's. Strained films, GaN's piezoelectric constants and hosts other than AlN, GaN and ZnO weren't checked against measurements.", "Against denser k-meshes, in three alloys, the semilocal permittivities, stiffnesses and e33 moved by 0.2% at most, and the shears' e by under 2%.", "In 8 polar cells VASP, along our DFT code's patterns of shifts, differed on average by 12.6% in the ions' part of ε33, 1.2% in e33 and 0.3% in C33.", "In 12 nitride alloys, the standard deviation between two or three quasi-random arrangements was 0 to 8% in e33, 1 to 12% in d33f and 0 to 5% in ε33."], "phases": {"wurtzite": {"static_permittivity_33": {"r²SCAN+rVV10": 13.75, "r²SCAN": 13.76, "PBEsol": 14.81, "LDA": 14.61, "HSE06": 13.57}, "static_permittivity_11": {"r²SCAN+rVV10": 9.7, "r²SCAN": 9.74, "PBEsol": 10.29, "LDA": 10.1, "HSE06": 9.48}, "optical_permittivity_33": {"r²SCAN+rVV10": 5.4, "r²SCAN": 5.38, "PBEsol": 5.93, "LDA": 5.88, "HSE06": 5.12}, "optical_permittivity_11": {"r²SCAN+rVV10": 5.11, "r²SCAN": 5.09, "PBEsol": 5.56, "LDA": 5.52, "HSE06": 4.86}, "e33_C_per_m2": {"r²SCAN+rVV10": 2.49, "r²SCAN": 2.4, "PBEsol": 2.66, "LDA": 2.81, "HSE06": 2.5}, "e31_C_per_m2": {"r²SCAN+rVV10": -0.75, "r²SCAN": -0.72, "PBEsol": -0.78, "LDA": -0.82, "HSE06": -0.73}, "e15_C_per_m2": {"r²SCAN+rVV10": -0.24, "r²SCAN": -0.23, "PBEsol": -0.25, "LDA": -0.26, "HSE06": -0.23}, "d33_pm_per_V": {"r²SCAN+rVV10": 19.9, "r²SCAN": 18.5, "PBEsol": 25.7, "LDA": 27.6, "HSE06": 20.1}, "d31_pm_per_V": {"r²SCAN+rVV10": -7.1, "r²SCAN": -6.6, "PBEsol": -9.1, "LDA": -9.8, "HSE06": -7.1}, "d15_pm_per_V": {"r²SCAN+rVV10": -2.3, "r²SCAN": -2.2, "PBEsol": -2.5, "LDA": -2.5, "HSE06": -2.1}, "d33f_pm_per_V": {"r²SCAN+rVV10": 11.37, "r²SCAN": 10.82, "PBEsol": 13.63, "LDA": 14.11, "HSE06": 11.51}, "e31f_C_per_m2": {"r²SCAN+rVV10": -2.24, "r²SCAN": -2.1, "PBEsol": -2.54, "LDA": -2.76, "HSE06": -2.24}, "thickness_coupling_kt2_percent": {"r²SCAN+rVV10": 18.9, "r²SCAN": 17.6, "PBEsol": 21.7, "LDA": 23.5, "HSE06": 19.3}, "C33_GPa": {"r²SCAN+rVV10": 219, "r²SCAN": 222, "PBEsol": 195, "LDA": 199, "HSE06": 218}, "C11_GPa": {"r²SCAN+rVV10": 315, "r²SCAN": 314, "PBEsol": 298, "LDA": 312, "HSE06": 317}, "C12_GPa": {"r²SCAN+rVV10": 154, "r²SCAN": 150, "PBEsol": 151, "LDA": 161, "HSE06": 152}, "C13_GPa": {"r²SCAN+rVV10": 131, "r²SCAN": 128, "PBEsol": 129, "LDA": 138, "HSE06": 131}, "C44_GPa": {"r²SCAN+rVV10": 105, "r²SCAN": 104, "PBEsol": 99, "LDA": 103, "HSE06": 107}, "sound_speed_along_c_km_per_s": {"r²SCAN+rVV10": 8.93, "r²SCAN": 8.93, "PBEsol": 8.57, "LDA": 8.65, "HSE06": 8.92}, "gap_eV": {"r²SCAN+rVV10": 2.53, "r²SCAN": 2.56, "PBEsol": 2.13, "LDA": 2.05, "HSE06": 3.36}, "lattice_constants_A": {"r²SCAN+rVV10": [3.265, 4.978], "r²SCAN": [3.267, 4.995], "PBEsol": [3.271, 4.958], "LDA": [3.248, 4.904], "HSE06": [3.266, 4.977]}, "what_explains_them_in_r²SCAN+rVV10": {"c_over_a": 1.525, "mean_u": 0.397, "least_and_most_buckling_of_a_column_A": [0.28, 0.67], "volume_per_cation_site_A3": 22.98, "density_g_per_cm3": 3.393, "by_element": {"Al": {"coordination": 4.0, "bond_A": 1.911, "bader_charge_e": 2.49, "born_charge_11_33_e": [2.63, 2.74], "shift_against_N_pm_per_MV_per_cm": 0.27, "shift_against_N_pm_per_percent_of_strain": 1.07}, "Sc": {"coordination": 4.0, "bond_A": 2.082, "bader_charge_e": 1.88, "born_charge_11_33_e": [3.02, 3.34], "shift_against_N_pm_per_MV_per_cm": 0.48, "shift_against_N_pm_per_percent_of_strain": 2.23}, "Si": {"coordination": 4.0, "bond_A": 1.794, "bader_charge_e": 3.1, "born_charge_11_33_e": [3.21, 3.16], "shift_against_N_pm_per_MV_per_cm": 0.23, "shift_against_N_pm_per_percent_of_strain": 0.77}, "N": {"coordination": 3.7, "bond_A": 1.937, "bader_charge_e": -2.29, "born_charge_11_33_e": [-2.8, -2.94]}, "C": {"coordination": 3.9, "bond_A": 1.991, "bader_charge_e": -2.91, "born_charge_11_33_e": [-2.57, -3.32], "shift_against_N_pm_per_MV_per_cm": -0.11, "shift_against_N_pm_per_percent_of_strain": 0.23}}, "largest_shear_stress_that_the_held_shape_leaves_GPa": 1.3, "vacancies'_and_guest_anions'_sites": [{"what": "C", "bonded_sites": ["Al", "Al", "Al", "Si"], "nearest_dopant_A": 2.0}, {"what": "C", "bonded_sites": ["Al", "Al", "Al", "Sc"], "nearest_dopant_A": 5.0}], "effective_polar_frequency_11_33_per_cm": [614, 483], "ions'_part_of_the_permittivity_33": {"linear": 8.35, "between fields of ±1 MV/cm": 8.34}, "with_the_ions_clamped": {"e33_C_per_m2": -0.51, "C33_GPa": 369}, "ions'_part_of_e33_C_per_m2": {"linear": 3.0, "between strains of ±0.5%": 3.01}}}}, "changes": {"from": "AlN with Sc on 33.3% of the cation sites, stress-free", "the wurtzite phase's static permittivity along c": {"r²SCAN+rVV10": 0.82, "r²SCAN": 0.87, "PBEsol": 0.9, "LDA": 0.85, "HSE06": 0.79, "methods_agree_on_the_sign": "yes"}, "the wurtzite phase's e33, in C/m²": {"r²SCAN+rVV10": -0.03, "r²SCAN": -0.01, "PBEsol": -0.03, "LDA": -0.04, "HSE06": -0.03, "methods_agree_on_the_sign": "too close to tell"}, "the wurtzite phase's d33 with its plane clamped, in pm/V": {"r²SCAN+rVV10": -0.69, "r²SCAN": -0.5, "PBEsol": -0.89, "LDA": -1.18, "HSE06": -0.66, "methods_agree_on_the_sign": "yes"}, "the wurtzite phase's thickness coupling kt², in %": {"r²SCAN+rVV10": -2.1, "r²SCAN": -1.7, "PBEsol": -2.3, "LDA": -2.9, "HSE06": -2.1, "methods_agree_on_the_sign": "yes"}, "the wurtzite phase's C33, in GPa": {"r²SCAN+rVV10": 10, "r²SCAN": 9, "PBEsol": 10, "LDA": 12, "HSE06": 10, "methods_agree_on_the_sign": "yes"}}, "r²SCAN+rVV10_structure_of_the_wurtzite_phase": {"cell_A": [[9.795, 0.0, 0.0], [0.0, 11.31, 0.0], [0.0, 0.0, 9.956]], "fractional_positions": {"Al": "0.9988 0.0104 0.0014; 0.1661 0.2442 0.0029; 0.9980 0.1612 0.2528; 0.9927 0.0076 0.5061; 0.1538 0.2546 0.5014; 0.9957 0.1723 0.7535; 0.1639 0.4109 0.7564; 0.1547 0.9242 0.2585; 0.9900 0.4943 0.5115; 0.9932 0.6716 0.7488; 0.1592 0.9215 0.7483; 0.3316 0.1676 0.2613; 0.5082 0.4079 0.2610; 0.5094 0.2476 0.4995; 0.3402 0.4969 0.0102; 0.5053 0.7457 0.9984; 0.5136 0.9168 0.2590; 0.5144 0.7489 0.5076; 0.5053 0.9105 0.7451; 0.8319 0.2447 0.9999; 0.6703 0.1606 0.2585; 0.6746 0.9980 0.5059; 0.8322 0.2504 0.5039; 0.6721 0.1652 0.7491; 0.6586 0.4966 0.9982; 0.8392 0.9217 0.2608; 0.6781 0.4985 0.5066; 0.8289 0.7521 0.5066; 0.6757 0.6658 0.7522; 0.8381 0.9229 0.7484", "Sc": "0.1594 0.4158 0.2340; 0.9963 0.5009 0.9708; 0.1599 0.7582 0.0039; 0.1571 0.7529 0.4907; 0.3338 0.9975 0.0016; 0.4988 0.2522 0.0022; 0.3373 0.9963 0.4748; 0.3291 0.1614 0.7307; 0.5029 0.4157 0.7389; 0.3405 0.6754 0.2417; 0.3304 0.4948 0.4853; 0.3311 0.6685 0.7485; 0.6681 0.9997 0.9960; 0.8340 0.4129 0.2460; 0.8316 0.7578 0.9952; 0.6735 0.6633 0.2500", "Si": "0.9914 0.6716 0.2600; 0.8309 0.4139 0.7558", "N": "0.9956 0.0022 0.1943; 0.1626 0.2352 0.1945; 0.9927 0.1684 0.4452; 0.1432 0.4137 0.4416; 0.9968 0.0103 0.6950; 0.1483 0.2548 0.6915; 0.9984 0.1735 0.9444; 0.1815 0.4089 0.9595; 0.9917 0.5299 0.1879; 0.1415 0.7527 0.2237; 0.9780 0.6560 0.4386; 0.1440 0.9269 0.4469; 0.1507 0.7580 0.7020; 0.9976 0.6746 0.9353; 0.1516 0.9289 0.9390; 0.5034 0.2450 0.2150; 0.3301 0.1864 0.4585; 0.5208 0.4115 0.4552; 0.3344 0.9801 0.6952; 0.5152 0.2407 0.6900; 0.3240 0.1705 0.9404; 0.4970 0.4261 0.9455; 0.3488 0.4916 0.2095; 0.5153 0.7623 0.1869; 0.3483 0.6770 0.4533; 0.5266 0.9063 0.4502; 0.3181 0.4931 0.6931; 0.5179 0.7470 0.6963; 0.3391 0.6610 0.9693; 0.5031 0.9001 0.9336; 0.6755 0.9989 0.2072; 0.8339 0.2357 0.1905; 0.6728 0.1623 0.4503; 0.8318 0.4119 0.4525; 0.6713 0.0010 0.6989; 0.8311 0.2595 0.6982; 0.6749 0.1717 0.9369; 0.8126 0.4053 0.9366; 0.6569 0.4891 0.1877; 0.8526 0.7587 0.2074; 0.6722 0.6614 0.4583; 0.8368 0.9167 0.4527; 0.6905 0.5009 0.6978; 0.8327 0.7566 0.6994; 0.6609 0.6565 0.9445; 0.8471 0.9292 0.9362", "C": "0.9894 0.4957 0.7164; 0.3365 0.9952 0.2250"}}, "run_times": ["one phase's search with PET-MAD, and its r²SCAN+rVV10 relaxations in our DFT code, 2 runs (96 atoms): 673 to 2,886 s each on 8 vCPUs (Intel Xeon).", "r²SCAN+rVV10 relaxations and responses to fields and strains, for 1 phase, in our DFT code (96 atoms): 1,670 s on 16 vCPUs (Intel Xeon Platinum 8488C).", "the phases relaxed again in r²SCAN, in our DFT code, with steps from PET-MAD (96 atoms): 102 s on 8 vCPUs (Intel Xeon).", "r²SCAN relaxations and responses to fields and strains, for 1 phase, in our DFT code (96 atoms): 508 s on 16 vCPUs (AMD EPYC).", "the phases relaxed again in PBEsol, in our DFT code, with steps from PET-MAD (96 atoms): 163 s on 8 vCPUs (Intel Xeon).", "PBEsol relaxations and responses to fields and strains, for 1 phase, in our DFT code (96 atoms): 781 s on 16 vCPUs (Intel Xeon).", "the phases relaxed again in LDA, in our DFT code, with steps from PET-MAD (96 atoms): 75 s on 8 vCPUs (AMD EPYC).", "LDA relaxations and responses to fields and strains, for 1 phase, in our DFT code (96 atoms): 739 s on 16 vCPUs (Intel Xeon Platinum 8259CL).", "HSE06 relaxations and responses to fields and strains, for 1 phase, in our DFT code (96 atoms): 7,801 s on 16 vCPUs (AMD EPYC)."]}